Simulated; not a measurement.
{"formula": "Ca2Bi2O2Se3", "space_group": "C2/m", "property": "spin–orbit splittings at the band edges", "method": {"name": "r²SCAN with spin–orbit coupling", "program": "dft", "known_error": "In our tests on 11 semiconductors with no atom heavier than tellurium, r²SCAN's split-off energies were typically 5% under the measured ones (in Carrier and Wei, arXiv:cond-mat/0403409), while its gaps are usually too narrow, and its spin splittings have had only one test against measurement (Sakano et al., arXiv:1205.3005)."}, "notes": ["The bands, and so the gap, were made self-consistent with spin–orbit coupling, with no atom moved.", "The crystal has an inversion, which with time reversal keeps every level twofold, so no band's spins are split.", "Coordinates of k are in the reciprocal axes of the conventional cell.", "The remaining notes are on the crystal's structure and ground state.", "Without spin–orbit coupling, the gap in r²SCAN of a compound of Pb, Bi or Po can be far wider than the real one, as it is in PbTe and Bi₂Te₃.", "With spin–orbit coupling a gap in r²SCAN is usually too narrow, so it needn't be nearer the real one than the gap without."], "structure": {"cell": {"a": 13.262, "b": 4.004, "c": 9.269, "beta": 122.46}, "sites": [["Ca", "4i", 0.1184, 0, 0.4036], ["Bi", "4i", 0.3062, 0, 0.8638], ["O", "4i", 0.3125, 0, 0.641], ["Se", "2a", 0, 0, 0], ["Se", "4i", 0.3776, 0, 0.2923]], "relaxed_in": "r²SCAN", "starting_structure": "a calculated one, made by putting other elements into a structure from the Materials Project or the Crystallography Open Database and relaxing it with the learned potential PET-OMat"}, "values": {"r²SCAN_gap_without_the_coupling_eV": 1.06, "r²SCAN_gap_with_the_coupling_eV": 0.79, "valence_top_at": "zone-boundary point k = (1, 0, 0)", "conduction_bottom_at": "Γ", "valence_spin_splitting_meV": 0, "valence_spin_splitting_coefficient_α_eV_Å": 0, "conduction_spin_splitting_meV": 0, "conduction_spin_splitting_coefficient_α_eV_Å": 0}, "ground_state": {"method": "r²SCAN", "program": "dft", "energy_above_hull_meV_per_atom": 17, "magnetic_order": "none"}, "notes_on_the_results": {"notes": ["Without the coupling, neither edge is a threefold level that lies clear of the other bands, so no split-off energy is given."]}, "run_times": {"this_property": ["r²SCAN+SOC single point with band energies (9 atoms, 48 k-points, with a search for the band edges over many further k-points): 16 s on 16 vCPUs (AMD EPYC)."]}}